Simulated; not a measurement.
{"material": "NbGe₂ on 4H-SiC(0001)", "family": "contacts to silicon carbide", "design": {"semiconductor": "4H-SiC", "face": "(0001)", "contact": "NbGe2"}, "name": "NbGe₂ on 4H-SiC(0001)", "semiconductor": "4H-SiC", "semiconductor_face": "(0001)", "contact": "NbGe2", "contact_structure": "CrSi₂ type", "contact_space_group": "P6_222", "spin": "none, so any magnetic order is left out", "terminating_element": null, "segregated_element": null, "method": "Periodic cells of alternating semiconductor and contact, each with two interfaces and its own orientation of the contact, which takes the strain. The learned potential PET-MAD chose each cell's endings and arrangement. Our DFT code then relaxed all but the semiconductor's middle in r²SCAN (PAW, 480 eV). A barrier joins r²SCAN's Fermi level to the bulk's HSE06 band edges through the electrostatic potential in that middle, with spin–orbit coupling in the valence edge. It is the named face's, and the interface energy is the mean of that face's and the opposite one's. The interface energy is against the bulk semiconductor and the strained contact, whose strain energy is the learned potential's, at the chemical potentials given, which are in the middle of any range that is left free, and against the pure element for any added atoms. That with no reservoir has each cell at the potentials that favour it least, of those that the two crystals allow. A relaxation has settled once its forces are under 0.12 eV/Å and the next step promises under 0.03 eV, or once they are under 0.35 eV/Å and two steps have gained under 0.03 eV.", "check_against_measurements": {"summary": "This method failed its comparison with measurements on such contacts. Against 8 published barriers of cleanly laid or reacted contacts on bare 6H-SiC, it was 0.39 eV off (root mean square), and 0.18 eV too high on average. Seven more, on oxygen-covered 3C-SiC, were 0.71 eV too low. Over all 15, the difference between two contacts was 0.51 eV off, which is worse than the 0.41 eV of predicting none, and had the right sign in only 12 of 23 pairs that differ by 0.2 eV or more. Most compounds, and interface energies, are unchecked. The calculated gaps are 0.11 to 0.14 eV under the measured ones in Hara's thesis (Kyoto University). So these values are this method's, and aren't known to be a real contact's.", "properties": {}}, "notes": ["on this polar face the barrier is rough, as the potential's slope in the semiconductor's middle is followed in a straight line to the face", "every interface is clean and at 0 K; the search lets the outer 3 to 4 Å of each crystal mix, which for a reactive metal can take up most or all of the contact, as that may be only 11 Å thick", "the search is short and can miss the lowest arrangement, and the barriers have no image lowering or band bending", "the k-mesh is shifted to leave out the zone's centre, so states at a band's very edge aren't sampled; a negative barrier means that the Fermi level lies in the band, and its size is rough", "VASP supplied the band edges' small steps from the k-mesh to the true extrema, and the spin–orbit shift", "the search could add or remove outer atoms, so the element that meets the contact needn't be the one that usually ends this face"], "electron_barrier_eV": 1.39, "hole_barrier_eV": 1.74, "hse06_band_gap_eV": 3.14, "interface_energy_J_per_m2": 1.93, "interface_energy_with_no_reservoir_J_per_m2": 2.14, "values_are": "means over the cells", "cells_without_a_result": 0, "barrier_standard_error_eV": 0.19, "barrier_standard_error_is": "from the 0.27 eV by which such a contact's cells usually scatter", "chemical_potentials_against_the_elements_eV": {"Si": -0.36, "C": -0.36, "Nb": -0.49, "Ge": -0.25}, "cells": [{"contact_face": "(10-11)", "contact_strains_percent": [7.0, -4.3], "area_angstrom2": 41.0, "formula": "C45Ge23Nb12Si48", "electron_barrier_eV": 1.45, "hole_barrier_eV": 1.69, "interface_energy_J_per_m2": 2.01, "rough_electron_barrier_at_the_opposite_face_eV": 1.92, "k_mesh": [6, 4, 1], "largest_force_eV_per_angstrom": 0.056, "relaxation_settled": true, "thickest_mixed_layer_angstrom": 0.0, "contact_atoms": 35, "contact_atoms_over_3.6_angstrom_from_the_semiconductors": 23, "structure_from_the_learned_potential": {"lattice_angstrom": [[0.0, 5.327, 0.0], [-7.689, -2.664, 0.0], [1.652, 1.73, 39.048]], "species": ["Ge", "Ge", "Ge", "Ge", "Ge", "Nb", "Nb", "Nb", "Ge", "Si", "Si", "Si", "C", "C", "C", "C", "C", "Si", "Si", "Si", "Si", "Si", "C", "C", "C", "C", "C", "Si", "Si", "Si", "Si", "Si", "C", "C", "C", "C", "C", "Si", "Si", "Si", "Si", "Si", "C", "C", "C", "C", "C", "Si", "Si", "Si", "Si", "Si", "C", "C", "C", "C", "C", "Si", "Si", "Si", "Si", "Si", "C", "C", "C", "C", "C", "Si", "Si", "Si", "Si", "Si", "C", "C", "C", "C", "C", "Si", "Si", "Si", "Si", "Si", "C", "C", "C", "C", "C", "Si", "Si", "Si", "Si", "Si", "C", "C", "C", "C", "C", "Si", "Si", "Si", "Si", "Si", "Ge", "Ge", "Ge", "Ge", "Nb", "Nb", "Ge", "Nb", "Ge", "Ge", "Ge", "Ge", "Ge", "Nb", "Nb", "Nb", "Ge", "Ge", "Ge", "Ge", "Ge", "Ge", "Nb", "Nb", "Nb", "Ge"], "cartesian_positions_angstrom": [[-7.44, 1.97, -16.246], [-4.456, 0.421, -15.517], [-1.858, 0.684, -15.373], [-6.746, -0.887, -14.61], [-3.807, 3.375, -14.535], [-1.16, 3.311, -14.526], [-5.93, 1.855, -13.964], [-3.043, 0.12, -12.857], [-0.32, 5.156, -12.457], [-5.568, 0.107, -12.19], [-1.971, 2.643, -12.199], [-4.377, 2.734, -12.132], [-0.022, 5.301, -10.424], [-3.08, 0.02, -10.432], [-6.124, -0.016, -10.404], [-1.555, 2.665, -10.366], [-4.613, 2.675, -10.28], [-7.691, -0.901, -9.835], [-1.577, 4.458, -9.793], [-6.169, 1.78, -9.785], [-3.076, 1.739, -9.732], [-4.567, -0.865, -9.737], [-7.688, -0.896, -7.918], [-1.543, 4.438, -7.884], [-6.164, 1.77, -7.885], [-3.075, 1.772, -7.846], [-4.612, -0.881, -7.852], [-0.008, 3.543, -7.263], [-6.155, -1.777, -7.256], [-1.533, 0.882, -7.249], [-3.073, 3.552, -7.237], [-4.619, 0.891, -7.233], [-1.533, 0.886, -5.35], [-6.154, -1.778, -5.354], [-7.691, 0.882, -5.359], [-3.075, 3.552, -5.343], [-4.617, 0.89, -5.341], [-7.689, -0.889, -4.727], [-4.616, -0.889, -4.727], [-6.156, 1.774, -4.728], [-1.536, 4.437, -4.728], [-3.074, 1.775, -4.726], [-7.69, -0.888, -2.836], [-4.614, -0.888, -2.836], [-6.152, 1.776, -2.836], [-1.538, 4.44, -2.836], [-3.076, 1.776, -2.836], [-6.152, 0.0, -2.205], [-3.076, 0.0, -2.205], [-4.614, 2.664, -2.205], [0.0, 0.0, -2.205], [-1.538, 2.664, -2.205], [-6.152, 0.0, -0.312], [-3.076, 0.0, -0.312], [-4.614, 2.664, -0.312], [0.0, 0.0, -0.312], [-1.538, 2.664, -0.312], [-7.69, -0.888, 0.312], [-4.614, -0.888, 0.312], [-6.152, 1.776, 0.312], [-1.538, 4.44, 0.312], [-3.076, 1.776, 0.312], [-7.69, -0.888, 2.199], [-4.614, -0.888, 2.199], [-6.152, 1.776, 2.199], [-1.538, 4.44, 2.199], [-3.076, 1.776, 2.199], [-1.538, 0.888, 2.83], [-6.152, -1.776, 2.83], [-7.69, 0.888, 2.83], [-3.076, 3.552, 2.83], [-4.614, 0.888, 2.83], [-1.537, 0.888, 4.729], [-6.151, -1.772, 4.727], [-7.689, 0.887, 4.727], [-3.074, 3.552, 4.73], [-4.613, 0.89, 4.727], [-7.69, -0.889, 5.353], [-4.612, -0.886, 5.35], [-6.153, 1.78, 5.34], [-1.534, 4.439, 5.349], [-3.076, 1.776, 5.349], [-6.156, 1.785, 7.224], [-1.528, 4.438, 7.243], [-3.079, 1.776, 7.245], [-4.612, -0.883, 7.248], [-0.001, 1.776, 7.252], [-3.06, -0.004, 7.863], [-6.155, 0.025, 7.864], [-4.628, 2.659, 7.865], [-1.542, 2.666, 7.87], [-7.681, 2.658, 7.888], [-6.158, 0.052, 9.751], [-4.637, 2.658, 9.765], [-3.045, -0.013, 9.773], [-1.553, 2.657, 9.784], [-7.681, 2.654, 9.793], [-4.623, -0.872, 10.277], [-7.68, -0.881, 10.339], [-3.095, 1.763, 10.366], [-1.511, 4.42, 10.447], [-6.157, 1.802, 10.58], [-4.799, -0.749, 12.615], [-7.349, -0.926, 12.684], [-3.686, 1.778, 12.707], [-1.133, 4.162, 12.965], [-6.213, 1.984, 13.537], [-3.289, 3.616, 14.515], [-5.461, -0.22, 15.071], [-0.396, 2.374, 15.106], [-2.51, 0.862, 15.292], [-4.777, 2.191, 16.092], [-7.392, 2.407, 15.982], [-1.812, 3.702, 16.821], [-6.597, -0.32, 17.387], [-3.977, -0.269, 17.394], [-1.086, 0.993, 17.985], [-5.867, 2.388, 18.577], [-3.258, 2.353, 18.609], [-0.306, 3.669, 19.229], [-2.52, -0.318, 19.821], [-5.087, -0.309, 19.803], [-7.284, -1.659, 20.404], [-4.334, 2.343, 21.024], [-1.724, 2.391, 21.047], [-6.509, 0.988, 21.658], [-3.63, -0.259, 22.232], [-1.005, -0.332, 22.232]]}, "structure_relaxed_in_r2scan": {"lattice_angstrom": [[0.0, 5.327, 0.0], [-7.689, -2.664, 0.0], [1.429, 1.803, 39.039]], "species": ["Ge", "Ge", "Ge", "Ge", "Ge", "Nb", "Nb", "Nb", "Ge", "Si", "Si", "Si", "C", "C", "C", "C", "C", "Si", "Si", "Si", "Si", "Si", "C", "C", "C", "C", "C", "Si", "Si", "Si", "Si", "Si", "C", "C", "C", "C", "C", "Si", "Si", "Si", "Si", "Si", "C", "C", "C", "C", "C", "Si", "Si", "Si", "Si", "Si", "C", "C", "C", "C", "C", "Si", "Si", "Si", "Si", "Si", "C", "C", "C", "C", "C", "Si", "Si", "Si", "Si", "Si", "C", "C", "C", "C", "C", "Si", "Si", "Si", "Si", "Si", "C", "C", "C", "C", "C", "Si", "Si", "Si", "Si", "Si", "C", "C", "C", "C", "C", "Si", "Si", "Si", "Si", "Si", "Ge", "Ge", "Ge", "Ge", "Nb", "Nb", "Ge", "Nb", "Ge", "Ge", "Ge", "Ge", "Ge", "Nb", "Nb", "Nb", "Ge", "Ge", "Ge", "Ge", "Ge", "Ge", "Nb", "Nb", "Nb", "Ge"], "cartesian_positions_angstrom": [[-7.346, 1.874, -16.28], [-4.322, 0.399, -15.521], [-1.731, 0.59, -15.352], [-6.594, -0.89, -14.832], [-3.701, 3.306, -14.546], [-1.023, 3.301, -14.436], [-5.852, 1.811, -13.989], [-3.011, -0.009, -12.842], [-0.227, 5.102, -12.428], [-5.558, 0.14, -12.158], [-2.025, 2.644, -12.181], [-4.435, 2.888, -12.131], [-0.027, 5.317, -10.428], [-3.102, 0.027, -10.43], [-6.136, 0.004, -10.395], [-1.575, 2.676, -10.361], [-4.627, 2.698, -10.286], [-7.711, -0.884, -9.831], [-1.588, 4.467, -9.791], [-6.174, 1.8, -9.773], [-3.095, 1.757, -9.731], [-4.586, -0.857, -9.717], [-7.697, -0.888, -7.915], [-1.552, 4.448, -7.883], [-6.169, 1.778, -7.88], [-3.088, 1.778, -7.846], [-4.62, -0.873, -7.842], [-0.016, 3.551, -7.262], [-6.166, -1.769, -7.252], [-1.544, 0.891, -7.249], [-3.081, 3.559, -7.235], [-4.626, 0.898, -7.228], [-1.539, 0.89, -5.35], [-6.16, -1.774, -5.352], [-7.696, 0.886, -5.358], [-3.079, 3.557, -5.342], [-4.623, 0.895, -5.338], [-7.694, -0.886, -4.727], [-4.62, -0.885, -4.726], [-6.161, 1.779, -4.727], [-1.54, 4.442, -4.727], [-3.079, 1.78, -4.726], [-7.69, -0.888, -2.836], [-4.614, -0.888, -2.836], [-6.152, 1.776, -2.836], [-1.538, 4.44, -2.836], [-3.076, 1.776, -2.836], [-6.152, 0.0, -2.205], [-3.076, 0.0, -2.205], [-4.614, 2.664, -2.205], [0.0, 0.0, -2.205], [-1.538, 2.664, -2.205], [-6.152, 0.0, -0.312], [-3.076, 0.0, -0.312], [-4.614, 2.664, -0.312], [0.0, 0.0, -0.312], [-1.538, 2.664, -0.312], [-7.69, -0.888, 0.312], [-4.614, -0.888, 0.312], [-6.152, 1.776, 0.312], [-1.538, 4.44, 0.312], [-3.076, 1.776, 0.312], [-7.69, -0.888, 2.199], [-4.614, -0.888, 2.199], [-6.152, 1.776, 2.199], [-1.538, 4.44, 2.199], [-3.076, 1.776, 2.199], [-1.538, 0.888, 2.83], [-6.152, -1.776, 2.83], [-7.69, 0.888, 2.83], [-3.076, 3.552, 2.83], [-4.614, 0.888, 2.83], [-1.532, 0.886, 4.728], [-6.146, -1.774, 4.726], [-7.683, 0.886, 4.725], [-3.07, 3.551, 4.728], [-4.608, 0.887, 4.726], [-7.683, -0.889, 5.351], [-4.607, -0.888, 5.349], [-6.146, 1.777, 5.342], [-1.529, 4.437, 5.348], [-3.069, 1.774, 5.348], [-6.143, 1.78, 7.225], [-1.519, 4.435, 7.24], [-3.065, 1.771, 7.244], [-4.601, -0.886, 7.243], [0.012, 1.773, 7.246], [-3.05, -0.008, 7.862], [-6.142, 0.018, 7.864], [-4.613, 2.657, 7.863], [-1.527, 2.662, 7.867], [-7.669, 2.656, 7.883], [-6.141, 0.028, 9.749], [-4.616, 2.655, 9.758], [-3.037, -0.015, 9.776], [-1.525, 2.654, 9.783], [-7.665, 2.649, 9.783], [-4.611, -0.883, 10.303], [-7.658, -0.898, 10.355], [-3.072, 1.765, 10.352], [-1.493, 4.424, 10.425], [-6.139, 1.779, 10.56], [-4.794, -0.682, 12.641], [-7.327, -0.99, 12.701], [-3.7, 1.914, 12.658], [-1.131, 4.141, 12.91], [-6.209, 1.809, 13.477], [-3.263, 3.602, 14.551], [-5.458, -0.22, 15.118], [-0.457, 2.496, 15.045], [-2.543, 0.886, 15.387], [-4.81, 2.242, 16.104], [-7.438, 2.41, 15.968], [-1.832, 3.694, 16.886], [-6.652, -0.273, 17.382], [-4.007, -0.299, 17.404], [-1.11, 0.976, 18.009], [-5.926, 2.414, 18.55], [-3.307, 2.355, 18.629], [-0.376, 3.666, 19.199], [-2.578, -0.314, 19.826], [-5.152, -0.334, 19.79], [-7.346, -1.669, 20.439], [-4.428, 2.373, 21.004], [-1.811, 2.383, 21.045], [-6.6, 0.954, 21.636], [-3.728, -0.292, 22.207], [-1.076, -0.33, 22.242]]}}, {"contact_face": "(0001)", "contact_strains_percent": [7.0, 7.0], "area_angstrom2": 24.6, "formula": "C27Ge14Nb8Si27", "electron_barrier_eV": 1.34, "hole_barrier_eV": 1.79, "interface_energy_J_per_m2": 1.86, "rough_electron_barrier_at_the_opposite_face_eV": 2.29, "k_mesh": [6, 6, 1], "largest_force_eV_per_angstrom": 0.041, "relaxation_settled": true, "thickest_mixed_layer_angstrom": 0.0, "contact_atoms": 22, "contact_atoms_over_3.6_angstrom_from_the_semiconductors": 15, "structure_from_the_learned_potential": {"lattice_angstrom": [[0.0, 5.327, 0.0], [-4.614, -2.664, 0.0], [1.512, 0.078, 38.848]], "species": ["Ge", "Ge", "Nb", "Nb", "Ge", "Ge", "C", "C", "C", "Si", "Si", "Si", "C", "C", "C", "Si", "Si", "Si", "C", "C", "C", "Si", "Si", "Si", "C", "C", "C", "Si", "Si", "Si", "C", "C", "C", "Si", "Si", "Si", "C", "C", "C", "Si", "Si", "Si", "C", "C", "C", "Si", "Si", "Si", "C", "C", "C", "Si", "Si", "Si", "C", "C", "C", "Si", "Si", "Si", "Ge", "Ge", "Nb", "Nb", "Ge", "Ge", "Nb", "Nb", "Ge", "Ge", "Ge", "Ge", "Nb", "Nb", "Ge", "Ge"], "cartesian_positions_angstrom": [[-2.248, 1.36, -14.688], [-3.894, -1.354, -14.701], [-0.777, 4.0, -14.541], [-3.086, 0.001, -12.631], [-1.743, 2.65, -12.36], [-4.405, 2.687, -12.358], [-3.08, -0.001, -10.421], [-4.617, 2.659, -10.35], [-1.54, 2.661, -10.352], [-1.557, -0.881, -9.791], [-4.6, -0.881, -9.788], [-3.078, 1.75, -9.771], [-1.54, 4.439, -7.879], [-4.615, -0.889, -7.879], [-3.078, 1.772, -7.869], [-3.077, 3.551, -7.251], [-1.537, 0.886, -7.249], [-4.616, 0.885, -7.249], [-1.537, 0.887, -5.348], [-3.076, -1.776, -5.349], [-4.614, 0.887, -5.348], [-4.614, -0.889, -4.729], [-1.538, 4.439, -4.729], [-3.076, 1.775, -4.729], [-4.614, -0.888, -2.836], [-1.538, 4.44, -2.836], [-3.076, 1.776, -2.836], [-3.076, 0.0, -2.205], [0.0, 0.0, -2.205], [-1.538, 2.664, -2.205], [-3.076, 0.0, -0.312], [0.0, 0.0, -0.312], [-1.538, 2.664, -0.312], [-4.614, -0.888, 0.312], [-1.538, 4.44, 0.312], [-3.076, 1.776, 0.312], [-4.614, -0.888, 2.199], [-1.538, 4.44, 2.199], [-3.076, 1.776, 2.199], [-1.538, 0.888, 2.83], [-3.076, -1.776, 2.83], [-4.614, 0.888, 2.83], [-1.537, 0.887, 4.729], [-3.078, -1.775, 4.729], [-4.611, 0.891, 4.728], [-4.618, -0.884, 5.35], [-1.538, 4.435, 5.345], [-3.07, 1.779, 5.354], [-1.537, 4.431, 7.232], [-0.008, 1.783, 7.246], [-3.068, 1.781, 7.255], [-0.011, 5.327, 7.854], [-3.067, -0.008, 7.854], [-1.535, 2.677, 7.906], [-0.024, -0.003, 9.727], [-3.06, -0.02, 9.729], [-1.536, 2.683, 9.879], [-3.116, 1.748, 10.335], [-4.579, -0.912, 10.357], [-1.538, -0.826, 10.548], [-3.816, 1.447, 12.599], [-3.886, -1.226, 12.72], [-1.558, 0.055, 13.31], [-1.558, 2.763, 13.362], [-2.409, 1.408, 15.47], [-0.723, 4.095, 15.482], [-3.88, -1.236, 15.477], [-3.874, 1.425, 17.677], [-2.336, -1.216, 17.63], [-0.804, 1.392, 17.627], [-0.044, 2.751, 19.831], [-3.08, 2.754, 19.839], [-1.565, 0.087, 19.824], [-3.877, -1.241, 21.992], [-0.755, 4.125, 22.031], [-2.37, 1.377, 22.038]]}, "structure_relaxed_in_r2scan": {"lattice_angstrom": [[0.0, 5.327, 0.0], [-4.614, -2.664, 0.0], [1.526, 0.08, 38.917]], "species": ["Ge", "Ge", "Nb", "Nb", "Ge", "Ge", "C", "C", "C", "Si", "Si", "Si", "C", "C", "C", "Si", "Si", "Si", "C", "C", "C", "Si", "Si", "Si", "C", "C", "C", "Si", "Si", "Si", "C", "C", "C", "Si", "Si", "Si", "C", "C", "C", "Si", "Si", "Si", "C", "C", "C", "Si", "Si", "Si", "C", "C", "C", "Si", "Si", "Si", "C", "C", "C", "Si", "Si", "Si", "Ge", "Ge", "Nb", "Nb", "Ge", "Ge", "Nb", "Nb", "Ge", "Ge", "Ge", "Ge", "Nb", "Nb", "Ge", "Ge"], "cartesian_positions_angstrom": [[-2.268, 1.351, -14.681], [-3.888, -1.356, -14.685], [-0.768, 3.994, -14.486], [-3.088, 0.001, -12.671], [-1.77, 2.694, -12.319], [-4.374, 2.64, -12.319], [-3.08, 0.002, -10.428], [-4.616, 2.657, -10.343], [-1.539, 2.661, -10.34], [-1.56, -0.878, -9.781], [-4.594, -0.881, -9.783], [-3.077, 1.747, -9.758], [-1.541, 4.443, -7.877], [-4.613, -0.886, -7.878], [-3.076, 1.775, -7.865], [-3.077, 3.554, -7.248], [-1.536, 0.889, -7.247], [-4.617, 0.888, -7.248], [-1.538, 0.888, -5.348], [-3.077, -1.775, -5.348], [-4.616, 0.888, -5.348], [-4.614, -0.888, -4.729], [-1.539, 4.44, -4.729], [-3.076, 1.776, -4.73], [-4.614, -0.888, -2.836], [-1.538, 4.44, -2.836], [-3.076, 1.776, -2.836], [-3.076, 0.0, -2.205], [0.0, 0.0, -2.205], [-1.538, 2.664, -2.205], [-3.076, 0.0, -0.312], [0.0, 0.0, -0.312], [-1.538, 2.664, -0.312], [-4.614, -0.888, 0.312], [-1.538, 4.44, 0.312], [-3.076, 1.776, 0.312], [-4.614, -0.888, 2.199], [-1.538, 4.44, 2.199], [-3.076, 1.776, 2.199], [-1.538, 0.888, 2.83], [-3.076, -1.776, 2.83], [-4.614, 0.888, 2.83], [-1.54, 0.887, 4.728], [-3.08, -1.774, 4.728], [-4.614, 0.891, 4.726], [-4.62, -0.883, 5.345], [-1.541, 4.435, 5.342], [-3.074, 1.779, 5.349], [-1.545, 4.434, 7.232], [-0.014, 1.784, 7.238], [-3.077, 1.782, 7.247], [-0.018, 5.331, 7.847], [-3.076, -0.005, 7.85], [-1.544, 2.676, 7.899], [-0.03, 0.009, 9.72], [-3.077, -0.008, 9.728], [-1.55, 2.682, 9.872], [-3.139, 1.755, 10.337], [-4.589, -0.907, 10.34], [-1.548, -0.818, 10.528], [-3.778, 1.478, 12.636], [-3.87, -1.199, 12.754], [-1.533, 0.027, 13.359], [-1.532, 2.727, 13.439], [-2.417, 1.367, 15.509], [-0.693, 4.105, 15.524], [-3.859, -1.263, 15.473], [-3.851, 1.409, 17.72], [-2.329, -1.256, 17.658], [-0.767, 1.41, 17.655], [-0.099, 2.738, 19.892], [-3.007, 2.744, 19.896], [-1.549, 0.078, 19.856], [-3.861, -1.254, 22.055], [-0.729, 4.138, 22.1], [-2.375, 1.344, 22.102]]}}], "notes_on_the_results": {"notes": ["the search could add or remove atoms at the chemical potentials given, as if from a reservoir, and the interface energy includes what that gained; had the two crystals been their only source, with pure elements left over, the same cells would give 2.14 J/m², or less if those elements reacted in turn"]}, "run_times": ["structure search with the learned potential PET-MAD, 4 runs (76 to 203 atoms): 471 to 1,185 s each on 16 vCPUs (AMD EPYC).", "r²SCAN relaxation in our DFT code, 2 runs (76 to 128 atoms): 80 to 155 s each on 16 vCPUs (AMD EPYC).", "r²SCAN single point in our DFT code (128 atoms): 917 s on 16 vCPUs (Intel Xeon).", "r²SCAN single point in our DFT code (76 atoms): 45 s on 16 vCPUs (AMD EPYC)."]}